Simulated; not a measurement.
{"series": "The ions of Ti(NEtMe)ₙ, in the gas", "what_changes": "the number of NEtMe ligands, n", "about": "These values are gathered from the members' own records, and the series may have further members that aren't given here. A pair of members is compared in the methods that have both. The methods disagree on it if two put it in opposite orders, each by more than any stated margin, and it's otherwise too close to tell if one is within that margin. Signs are counted likewise. A percentage is null where the mean size is within the margin. Agreement between methods doesn't show that they're right.", "quantities": [{"quantity": "the vertical ionisation energy, in eV", "methods_and_checks": ["Single points in PySCF, in a triple-zeta basis with diffuse functions (quadruple zeta for CCSD(T)), on ωB97X-D3(BJ) structures, with a shared spin–orbit shift and, unless the value is vertical, zero-point energy. A member may never have been made. The check that follows covers only the members that are marked as within it. On 24 measured vertical ionisation energies of transition metals' compounds (d⁰ and d¹⁰ halides and oxides, metallocenes and two carbonyls), ωB97M-V is off by a mean of 0.22 eV (2.3%), which passes the limit of 5% that was set beforehand, as do its trends."], "members": [{"member": "Ti(NEtMe)", "note": "The doublet of Ti(NEtMe) lies too close to its quartet to be sure of its spin.", "ωB97M-V": 5.82, "PBE0-D3(BJ)": 5.94, "r²SCAN-D4": 5.98, "B2GP-PLYP-D3(BJ)": 5.86, "CCSD(T)": 5.96}, {"member": "Ti(NEtMe)2", "ωB97M-V": 5.72, "PBE0-D3(BJ)": 5.72, "r²SCAN-D4": 5.75, "B2GP-PLYP-D3(BJ)": 5.64}, {"member": "Ti(NEtMe)3", "ωB97M-V": 6.0, "PBE0-D3(BJ)": 5.79, "r²SCAN-D4": 5.56, "B2GP-PLYP-D3(BJ)": 5.46}, {"member": "Ti(NEtMe)4", "ωB97M-V": 7.33, "PBE0-D3(BJ)": 6.94, "r²SCAN-D4": 6.66, "B2GP-PLYP-D3(BJ)": 7.21}], "agreement": {"margin": 0.05, "all methods": {"on_each_member's_sign": {"agree": 4, "disagree": 0}, "on_each_pair's_order": {"agree": 4, "disagree": 2}}, "PBE0-D3(BJ) against ωB97M-V": {"on_each_member's_sign": {"agree": 4, "disagree": 0}, "on_each_pair's_order": {"agree": 5, "disagree": 1}, "mean_difference": -0.12, "mean_absolute_difference_as_percent_of_the_mean_size": 2.9, "mean_absolute_difference_in_changes_between_members_as_percent_of_their_mean_size": 34.7}, "r²SCAN-D4 against ωB97M-V": {"on_each_member's_sign": {"agree": 4, "disagree": 0}, "on_each_pair's_order": {"agree": 4, "disagree": 2}, "mean_difference": -0.23, "mean_absolute_difference_as_percent_of_the_mean_size": 5.2, "mean_absolute_difference_in_changes_between_members_as_percent_of_their_mean_size": 59.1}, "B2GP-PLYP-D3(BJ) against ωB97M-V": {"on_each_member's_sign": {"agree": 4, "disagree": 0}, "on_each_pair's_order": {"agree": 4, "disagree": 2}, "mean_difference": -0.175, "mean_absolute_difference_as_percent_of_the_mean_size": 3.1, "mean_absolute_difference_in_changes_between_members_as_percent_of_their_mean_size": 35.5}}}, {"quantity": "the adiabatic ionisation energy, in eV", "methods_and_checks": ["Single points in PySCF, in a triple-zeta basis with diffuse functions (quadruple zeta for CCSD(T)), on ωB97X-D3(BJ) structures, with a shared spin–orbit shift and, unless the value is vertical, zero-point energy. A member may never have been made. Each ion has the lowest form that any start reached. Other isomers weren't searched for, and may lie lower. The check that follows covers only the members that are marked as within it. On 23 measured adiabatic ionisation energies of transition metals' compounds (small oxides, carbonyls, Cp compounds and three monofluorides), ωB97M-V is off by a mean of 0.22 eV (2.9%), which passes the limit of 5% that was set beforehand, as do its trends."], "members": [{"member": "Ti(NEtMe)", "note": "Ti(NEtMe)⁺ has 1 new Ti–C contact at a bonding distance (2.37 Å). So this value isn't comparable with an intact ion's. The doublet of Ti(NEtMe) lies too close to its quartet to be sure of its spin.", "ωB97M-V": 5.55, "PBE0-D3(BJ)": 5.64, "r²SCAN-D4": 5.69, "B2GP-PLYP-D3(BJ)": 5.59, "CCSD(T)": 5.61}, {"member": "Ti(NEtMe)2", "note": "Ti(NEtMe)2⁺ has 2 new Ti–C contacts at a bonding distance (2.55 Å). So this value isn't comparable with an intact ion's.", "ωB97M-V": 5.22, "PBE0-D3(BJ)": 5.24, "r²SCAN-D4": 5.26, "B2GP-PLYP-D3(BJ)": 5.17}, {"member": "Ti(NEtMe)3", "note": "Ti(NEtMe)3⁺ has 3 new Ti–C contacts at a bonding distance (2.66 Å). So this value isn't comparable with an intact ion's.", "ωB97M-V": 5.42, "PBE0-D3(BJ)": 5.21, "r²SCAN-D4": 5.02, "B2GP-PLYP-D3(BJ)": 4.91}, {"member": "Ti(NEtMe)4", "ωB97M-V": 6.68, "PBE0-D3(BJ)": 6.51, "r²SCAN-D4": 6.38, "B2GP-PLYP-D3(BJ)": 6.59}], "agreement": {"margin": 0.05, "all methods": {"on_each_member's_sign": {"agree": 4, "disagree": 0}, "on_each_pair's_order": {"agree": 5, "disagree": 1}}, "PBE0-D3(BJ) against ωB97M-V": {"on_each_member's_sign": {"agree": 4, "disagree": 0}, "on_each_pair's_order": {"agree": 5, "disagree": 0, "too_close_to_tell": 1}, "mean_difference": -0.0675, "mean_absolute_difference_as_percent_of_the_mean_size": 2.1, "mean_absolute_difference_in_changes_between_members_as_percent_of_their_mean_size": 24.2}, "r²SCAN-D4 against ωB97M-V": {"on_each_member's_sign": {"agree": 4, "disagree": 0}, "on_each_pair's_order": {"agree": 5, "disagree": 1}, "mean_difference": -0.13, "mean_absolute_difference_as_percent_of_the_mean_size": 3.8, "mean_absolute_difference_in_changes_between_members_as_percent_of_their_mean_size": 43.5}, "B2GP-PLYP-D3(BJ) against ωB97M-V": {"on_each_member's_sign": {"agree": 4, "disagree": 0}, "on_each_pair's_order": {"agree": 5, "disagree": 1}, "mean_difference": -0.152, "mean_absolute_difference_as_percent_of_the_mean_size": 3.0, "mean_absolute_difference_in_changes_between_members_as_percent_of_their_mean_size": 37.5}}}, {"quantity": "the adiabatic electron affinity, in eV", "methods_and_checks": ["Single points in PySCF, in a triple-zeta basis with diffuse functions (quadruple zeta for CCSD(T)), on ωB97X-D3(BJ) structures, with a shared spin–orbit shift and, unless the value is vertical, zero-point energy. A member may never have been made. Each ion has the lowest form that any start reached. Other isomers weren't searched for, and may lie lower. The check that follows covers only the members that are marked as within it. On 36 measured adiabatic electron affinities of transition metals' compounds (mostly oxides and carbonyls, with only two halides), ωB97M-V is off by a mean of 0.20 eV (9.8%), which passes the limit of 12% that was set beforehand, as do its trends."], "members": [{"member": "Ti(NEtMe)", "note": "The doublet of Ti(NEtMe) lies too close to its quartet to be sure of its spin.", "ωB97M-V": 0.76, "PBE0-D3(BJ)": 0.55, "r²SCAN-D4": 0.46, "B2GP-PLYP-D3(BJ)": 0.67, "CCSD(T)": 0.85}, {"member": "Ti(NEtMe)2", "note": "In ωB97M-V, Ti(NEtMe)2⁻ is a mixture of spins (⟨S²⟩ is 0.90, against 0.75 for a pure doublet), and no energy is corrected for that.", "ωB97M-V": 0.37, "PBE0-D3(BJ)": 0.21, "r²SCAN-D4": 0.17, "B2GP-PLYP-D3(BJ)": 0.14}, {"member": "Ti(NEtMe)3", "ωB97M-V": 0.18, "PBE0-D3(BJ)": 0.2, "r²SCAN-D4": 0.16, "B2GP-PLYP-D3(BJ)": 0.05}, {"member": "Ti(NEtMe)4", "ωB97M-V": 0.6, "PBE0-D3(BJ)": 0.4, "r²SCAN-D4": 0.19, "B2GP-PLYP-D3(BJ)": 0.14}], "agreement": {"margin": 0.05, "all methods": {"on_each_member's_sign": {"agree": 3, "disagree": 0, "too_close_to_tell": 1}, "on_each_pair's_order": {"agree": 3, "disagree": 0, "too_close_to_tell": 3}}, "PBE0-D3(BJ) against ωB97M-V": {"on_each_member's_sign": {"agree": 4, "disagree": 0}, "on_each_pair's_order": {"agree": 5, "disagree": 0, "too_close_to_tell": 1}, "mean_difference": -0.137, "mean_absolute_difference_as_percent_of_the_mean_size": 30.9, "mean_absolute_difference_in_changes_between_members_as_percent_of_their_mean_size": 37.1}, "r²SCAN-D4 against ωB97M-V": {"on_each_member's_sign": {"agree": 4, "disagree": 0}, "on_each_pair's_order": {"agree": 3, "disagree": 0, "too_close_to_tell": 3}, "mean_difference": -0.232, "mean_absolute_difference_as_percent_of_the_mean_size": 48.7, "mean_absolute_difference_in_changes_between_members_as_percent_of_their_mean_size": 64.5}, "B2GP-PLYP-D3(BJ) against ωB97M-V": {"on_each_member's_sign": {"agree": 3, "disagree": 0, "too_close_to_tell": 1}, "on_each_pair's_order": {"agree": 5, "disagree": 0, "too_close_to_tell": 1}, "mean_difference": -0.227, "mean_absolute_difference_as_percent_of_the_mean_size": 47.6, "mean_absolute_difference_in_changes_between_members_as_percent_of_their_mean_size": 61.4}}}, {"quantity": "the peak of the total cross section for ionisation by electrons, in Å²", "methods_and_checks": ["The binary-encounter-Bethe (BEB) model, on PySCF's Hartree–Fock orbitals with its threshold moved to DFT's ionisation energy, or on G₀W₀'s levels from ωB97X-D3(BJ). Both have core potentials beyond Ne. On 1 measured peak cross section of a transition metal's compound, BEB on Hartree–Fock's levels is off by 0.30 Å² (2.0%), but that is too few to judge."], "members": [{"member": "Ti(NEtMe)", "note": "The doublet of Ti(NEtMe) lies too close to its quartet to be sure of its spin.", "BEB on Hartree–Fock's levels": 15.1, "BEB on G₀W₀'s levels": 17.4}, {"member": "Ti(NEtMe)2", "BEB on Hartree–Fock's levels": 25.0, "BEB on G₀W₀'s levels": 28.9}, {"member": "Ti(NEtMe)3", "BEB on Hartree–Fock's levels": 34.7, "BEB on G₀W₀'s levels": 40.2}, {"member": "Ti(NEtMe)4", "BEB on Hartree–Fock's levels": 45.3, "BEB on G₀W₀'s levels": 52.2}], "agreement": {"BEB on G₀W₀'s levels against BEB on Hartree–Fock's levels": {"on_each_member's_sign": {"agree": 4, "disagree": 0}, "on_each_pair's_order": {"agree": 6, "disagree": 0}, "mean_difference": 4.65, "mean_absolute_difference_as_percent_of_the_mean_size": 15.5, "mean_absolute_difference_in_changes_between_members_as_percent_of_their_mean_size": 15.4}}}, {"quantity": "the mean static electronic polarisability, in Å³", "methods_and_checks": ["ωB97M-V without its VV10 term, in PySCF, with all electrons in x2c-TZVPPall and diffuse functions. The polarisability is the electronic part alone, from the dipole in small static fields. The check that follows covers only the members that are marked as within it. On 16 measured polarisabilities (of hydrides, halides, three metallocenes and OsO4), ωB97M-V is off by a mean of 0.31 Å³ (3.6%), which passes the limit of 6% that was set beforehand, as do its trends."], "members": [{"member": "Ti(NEtMe)", "note": "The doublet of Ti(NEtMe) lies too close to its quartet to be sure of its spin.", "ωB97M-V": 21.6}, {"member": "Ti(NEtMe)2", "ωB97M-V": 23.1}, {"member": "Ti(NEtMe)3", "ωB97M-V": 27.4}, {"member": "Ti(NEtMe)4", "ωB97M-V": 34.2}]}]}